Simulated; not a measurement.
{"formula": "Ga7AlAs8", "space_group": "F-43m", "property": "barrier to an ion's migration", "of": {"ion": "Al", "charge": 3, "mechanism": "interstitial", "path": "the easiest"}, "method": {"name": "r²SCAN in a supercell, on paths from nudged elastic bands in the learned potential PET-MAD", "program": "The DFT code, with UPET 0.3.1 and ASE 3.30 for the paths", "known_error": "For insulators' own interstitials we have compared only four barriers with measurements, and plain r²SCAN was 0.2 to 0.4 eV too low for F in three fluorites, and 0.06 for Ag in AgBr."}, "notes": ["The barrier is the least energy, above the lowest form of one isolated interstitial, at which the hops that were found join into an endless path. The energy to make the interstitial, its binding to other defects, and zero-point motion are left out.", "The supercell has 64 atoms and repeats every 11.3 Å, with the crystal's lattice held. The interstitial is made by adding Al³⁺, against a uniform background charge, so no polaron goes with it. A real interstitial may take a lower charge than that.", "The potential's own values, the hops' lengths and the size corrections come from structures that the learned potential PET-MAD relaxed and DFT didn't. The potential was trained on r²SCAN, and has no notion of charge.", "Each energy has its own size correction, for the strain between the defect and its periodic copies, which the potential finds in a cell of 256 atoms.", "The search follows a limited number of forms and hops, and can miss a lower path.", "Fixed settings of the search for hops, unless a run says otherwise: BFGS relaxes the defect's forms to 0.015 eV/Å or for 150 steps, whichever comes first. A band starts with 5 to 9 images between its ends, and has springs of 1 eV/Å² and the improved tangent. FIRE moves it to 0.3 eV/Å or for 25 steps, and then, with its top image climbing and looser limits for the others, to 0.04 eV/Å or for 80 steps. A band that passes a resting place is split there. A top image that hasn't settled is then moved on its own, by BFGS. A hop is given up if its ends relax to other places, if over 0.12 eV/Å is left on its top image, or if an atom jumps over 2.2 Å between images. In a larger cell BFGS relaxes each form and saddle to 0.01 eV/Å or for 110 steps, with a saddle kept from moving along its band. Any band still running 120 minutes into the search is stopped, and so is any relaxation at 180 minutes.", "Fixed settings of DFT's correction of a hop: it takes up to 10 quasi-Newton steps, which start from the potential's force constants and move no atom over 0.2 Å. They end once the next is predicted to change the energy by under 0.02 eV, or 0.06 after the last that is allowed, and that change is added. A saddle whose first forces reach 0.15 eV/Å (rms) is also tested by a step off it, if any step is left."], "values": {"barrier_eV": 0.96, "path_crosses_the_crystal": "in all three directions", "hops_calculated_in_DFT": [{"between": "form A and form D", "length_Å": 2.3, "direction": "along ⟨111⟩", "saddle_above_the_lowest_form_eV": 0.91}, {"between": "form B and form D", "length_Å": 2.51, "direction": "along ⟨111⟩", "saddle_above_the_lowest_form_eV": 0.96}], "energy_above_the_lowest_form_eV": {"form B": 0.0, "form A": 0.0}, "neighbours_of_the_moving_ion": {"at_the_limiting_saddle": "3 As at 2.43 Å, 2 Ga at 2.62 Å and 1 Al at 2.67 Å", "nearest_other_atom_there": "Ga at 3.44 Å", "nearest_As_there_had_they_not_moved": "2.35 to 2.42 Å"}, "size_correction_in_the_barrier_eV": 0.01, "by_the_learned_potential_alone": {"barrier_eV": 0.95, "energies_along_the_limiting_hop_without_size_correction_eV": [0.02, 0.26, 0.75, 0.93, 0.74, 0.39, 0.28], "limiting_hop_bows_by_Å": 0.0}}, "structure": {"cell": {"a": 11.337}, "sites": [["Ga", "4a", 0, 0, 0], ["Ga", "24g", 0.0002, 0.25, 0.25], ["Al", "4b", 0.5, 0.5, 0.5], ["As", "16e", 0.3751, 0.3751, 0.3751], ["As", "16e", 0.875, 0.875, 0.875]], "relaxed_in": "r²SCAN", "starting_structure": "an ordered model of a disordered alloy, made by putting other elements into a structure from the Materials Project or the Crystallography Open Database and relaxing it with the learned potential PET-OMat"}, "ground_state": {"method": "r²SCAN", "program": "dft", "energy_above_hull_meV_per_atom": 1, "magnetic_order": "none"}, "notes_on_the_results": {"notes": ["As the potential relaxes it, without DFT, the interstitial can rest in several forms. Form A is at (0.25, 0.25, 0.75), with 4 As at 2.49 Å and 6 Ga at 2.96 Å. Form B, which is 0.03 eV higher, is at (0.00, 0.00, 0.25), with 4 As at 2.49 Å, 1 Al at 2.94 Å and 5 Ga at 2.96 Å. Form C, which is 0.18 eV higher, is at (0.25, 0.75, 0.75), with 4 As at 2.48 Å and 6 Ga at 2.98 Å. Form D, which is 0.36 eV higher, is at (0.13, 0.13, 0.63), with 3 Ga at 2.61 Å, 1 Al at 2.66 Å and 6 As at 2.76 to 2.96 Å.", "On the potential's interstitial and saddle, r²SCAN found forces of 0.16 eV/Å (rms). Relaxing them in r²SCAN moved atoms by up to 0.20 Å. That took 1 step for the interstitial and 1 step for the saddle.", "In the supercell the potential has 0.93 eV for the saddle that limits its own easiest path, and on the same structures, with no atom moved, a second potential, PET-OMat, has 0.90 eV.", "The remaining notes are on the crystal's structure and ground state.", "At its size, the gap in r²SCAN is typically 20 to 40% too narrow, by our tests, and can be under half the real one."]}, "run_times": {"this_property": ["The learned potential PET-MAD, relaxations and nudged elastic bands for an interstitial's hops (65 atoms, at least 2 paths, minima and saddles relaxed again with 257 atoms): 1.9 min on 16 vCPUs (AMD EPYC).", "The learned potential PET-MAD, finite-difference Hessian to precondition DFT's steps, 4 runs (65 atoms): 45 to 68 s each on 4 vCPUs, summing to 3.7 min.", "r²SCAN single point, 10 runs (65 atoms, 1 k-point, charged cell): 31 to 38 s each on 4 vCPUs (AMD EPYC), summing to 5.6 min.", "Together these used 69 vCPU-minutes."]}}